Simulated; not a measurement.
{"formula": "InPaBr6", "space_group": "C2/m", "property": "relaxed structure and formation energy", "method": {"name": "r²SCAN+rVV10", "program": "dft", "known_error": "On compounds of Pa to Cm in our tests, with or without rVV10, it missed over 50 measured formation enthalpies by 0.07 to 0.08 eV per atom and 147 volumes by 2.2% on average. Its competing phases and elements may have used any of our builds. Put on one zero, their energies agreed within 0.13 meV per atom in nine of ten, but about one magnetic run in fifty ended in another state."}, "notes": ["The values with spin–orbit coupling rest on a further run, with no atom moved. All the others leave it out. With Pa to Cm we haven't tested the coupling's effect on the formation energy against measurement, and it can differ much between functionals and between programs.", "The hull is built from a list of measured and predicted phases of these elements, in the same method. Most of those were relaxed by a learned potential and then loosely by DFT, which in a few left the potential's cell as it was.", "In our tests the cohesive energies of Th to Cm missed by up to 1 eV per atom.", "A label such as Br1 counts that element's sites, in the structure's order.", "Our list of phases has no other structure of this formula, so none was compared.", "Few compounds of Pa have been made, so a missing competing phase is likelier than usual.", "Protactinium has no stable isotope, so this crystal is radioactive.", "Where empty 5f levels set the gap, that in r²SCAN+rVV10 can be far narrower than a hybrid functional's, and we haven't tested it against measurement.", "With spin–orbit coupling a gap in r²SCAN+rVV10 is usually too narrow, so it needn't be nearer the real one than the gap without."], "values": {"formation_energy_eV_per_atom": -1.372, "energy_above_hull_meV_per_atom": 32, "cohesive_energy_eV_per_atom": 3.67, "band_gap_eV": 1.44, "gap_is_direct": true, "least_direct_gap_eV": 1.44, "density_g_per_cm3": 4.68, "volume_Å3_per_atom": 36.63, "magnetic_order": "none", "formation_energy_with_spin_orbit_eV_per_atom": -1.38, "band_gap_with_spin_orbit_eV": 1.29, "least_direct_gap_with_spin_orbit_eV": 1.33, "dimensions_of_bonding": 2, "is_polar": false, "nearest_neighbours_Å": {"Pa–Br": 2.7, "In–Br": 3.19}, "neighbours": {"In": "6 Br (2 at 3.19 and 4 at 3.26 Å) [InBr₆ octahedron, angles 71 to 109°]", "Pa": "6 Br (2 at 2.70 and 4 at 2.71 Å) [PaBr₆ octahedron]", "Br1": "1 Pa at 2.70 Å and 1 In at 3.19 Å", "Br2": "1 Pa at 2.71 Å and 1 In at 3.26 Å"}, "lowest_mixture_of_other_formulas": [{"formula": "PaBr4", "space_group": "I4_1/a", "share_of_atoms": 0.469, "formation_energy_eV_per_atom": -1.688, "structure_is_by_analogy": true}, {"formula": "In2PaBr6", "space_group": "P2_1/c", "share_of_atoms": 0.281, "formation_energy_eV_per_atom": -1.282, "structure_is_from": "Alexandria"}, {"formula": "InBr3", "space_group": "C2/m", "share_of_atoms": 0.25, "formation_energy_eV_per_atom": -1.007, "structure_is_from": "the Materials Project"}], "energy_above_that_mixture_meV_per_atom": 32}, "structure": {"cell": {"a": 7.71, "b": 11.207, "c": 7.012, "beta": 104.66}, "sites": [["In", "2a", 0, 0, 0], ["Pa", "2d", 0, 0.5, 0.5], ["Br", "4i", 0.2302, 0, 0.6812], ["Br", "8j", 0.1766, 0.331, 0.7532]], "relaxed_in": "r²SCAN+rVV10", "before_relaxation": {"source": "a calculated one from the Alexandria database", "space_group": "C2/m", "cell": {"a": 7.753, "b": 12.587, "c": 7.478, "beta": 105.53}, "sites": [["In", "2a", 0, 0, 0], ["Pa", "2d", 0, 0.5, 0.5], ["Br", "4i", 0.2701, 0, 0.7178], ["Br", "8j", 0.2037, 0.3488, 0.7212]]}}, "notes_on_the_results": {"notes": ["DFT reaches this structure both by itself and after a learned potential has taken the relaxation's first steps. No distortion of lower symmetry was looked for, except any that an order of spins or orbitals brings, so the crystal may be unstable against one.", "Through its 6 Br, In shares edges with 2 Pa, and corners with 2 Pa. Through its 6 Br, Pa shares edges with 2 In, and corners with 2 In.", "The strongest bonds, judged by their lengths, form layers, and the shortest contact between those is Br–Br at 3.78 Å.", "The formation energy is relative to fcc In, tetragonal Pa and solid Br₂.", "The PaBr₄ in the mixture lies 4 meV per atom below a measured form, which is in space group I4_1/amd (COD 1527192).", "No moments survive from a start with parallel spins.", "The band gap is direct, at the zone-boundary point k = (0, 1, 0.5). The conduction bands are as low at the zone-boundary point k = (0.5, 0.5, −0.5), to within 0.01 eV. Here k is in the reciprocal axes of the conventional cell."]}, "run_times": {"relaxation_and_ground_state": ["The learned potential PET-MAD, first guess at the structure, which DFT may not use (8 atoms): 10 s on 4 vCPUs (Intel Xeon).", "r²SCAN+rVV10 single point, 3 runs (8 atoms): from 11 s (3×3×3 k-mesh) to 29 s (36 k-points, spin-polarised) on 4 vCPUs (Intel Xeon), summing to 57 s.", "r²SCAN+rVV10 relaxation, 2 runs (8 atoms): 6 s (144 k-points, 2 steps) and 14 s (36 k-points, 8 steps) on 16 vCPUs.", "r²SCAN+rVV10 relaxation, 2 runs (8 atoms, 3×3×3 k-mesh): 11 s (2 steps) and 21 s (7 steps) on 4 vCPUs (Intel Xeon).", "r²SCAN+rVV10 single point with band energies (8 atoms, 36 k-points, bands at 80 k-points): 5 s on 16 vCPUs (AMD EPYC).", "r²SCAN+rVV10 single point with band energies (8 atoms, 36 k-points, bands at 30 k-points): 13 s on 4 vCPUs (Intel Xeon).", "r²SCAN+rVV10+SOC single point with band energies, 2 runs (8 atoms, 3×3×3 k-mesh): 10 s (bands at 11 k-points) and 11 s (with a search for the band edges over many further k-points) on 16 vCPUs (Intel Xeon).", "Together these used 20 vCPU-minutes."]}}